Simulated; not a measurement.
{"formula": "MoGe2", "space_group": "Pnma", "property": "core-level shift in X-ray photoemission", "of": {"line": "Ge 3d", "reference": "germanium, in space group 227"}, "method": {"name": "r²SCAN without spin–orbit coupling, with a core electron lifted to the Fermi level on one atom in a supercell of 48 atoms, and the valence electrons relaxed (ΔSCF). Our own script subtracts the reference crystal's result", "program": "VASP 6.6.1, with our DFT code and pydefect 0.10.1 for a charged supercell's images", "known_error": "In our tests on 43 lines of metals it missed the measured shifts by 0.3 eV on average, and Pd's and Pt's in intermetallics were about 0.6 too high."}, "notes": ["The reference is counted from its valence band's top, so the shift is higher than it would be from its Fermi level, by up to its gap. The reference's hole is corrected for its periodic images, and that is subtracted with it.", "The sites of Ge are numbered as the structure lists them, and a value without a site is the mean over its atoms.", "A positive shift is a higher binding energy than the reference's. The initial-state part is from the level's depth in the ground state, and the screening part is positive where the hole is screened less well than in the reference. Satellites, vibrations and surfaces are left out.", "The level's depth is from the crystal's own cell, and the screening part from two runs of the supercell with the same settings, with the hole and without. There the hole's atom is a species of its own, and the others may have softer PAW files.", "The reference was calculated at its measured structure."], "values": {"binding_energy_from_the_fermi_level_eV": 28.93, "binding_energy_shift_eV": -0.43, "initial_state_part_eV": -0.28, "screening_part_eV": -0.15, "binding_energy_from_the_fermi_level_by_site_eV": {"Ge1": 28.92, "Ge2": 28.94}, "binding_energy_shift_by_site_eV": {"Ge1": -0.44, "Ge2": -0.42}, "initial_state_part_by_site_eV": {"Ge1": -0.27, "Ge2": -0.3}, "screening_part_by_site_eV": {"Ge1": -0.17, "Ge2": -0.13}, "counted_from": "the Fermi level", "reference_counted_from": "the valence band's top"}, "structure": {"cell": {"a": 6.349, "b": 3.462, "c": 8.575}, "sites": [["Mo", "4c", 0.2498, 0.25, 0.1711], ["Ge", "4c", 0.0633, 0.25, 0.8685], ["Ge", "4c", 0.1353, 0.25, 0.4597]], "relaxed_in": "r²SCAN", "starting_structure": "a measured one from the Crystallography Open Database"}, "ground_state": {"method": "r²SCAN", "program": "our DFT code", "energy_above_hull_meV_per_atom": 0, "magnetic_order": "none"}, "run_times": {"this_property": ["Our DFT code, r²SCAN DFPT permittivity and Born charges with their ground state (2 atoms, 9×9×9 k-mesh, 12×12×12 non-uniform k-mesh for the field's response in a reduced basis): 34 s on 4 vCPUs (Intel Xeon).", "pydefect, image-charge correction: 2 s on 4 vCPUs (AMD EPYC).", "Its runs, timed or not, include those on its reference."]}}